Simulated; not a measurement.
{"formula": "ScGa2Sn", "space_group": "P4/mmm", "property": "relaxed structure and formation energy", "method": {"name": "r²SCAN", "program": "dft", "known_error": "On alloys and other crystals with few anions or none in our tests, it missed measured formation enthalpies by 0.05 eV per atom and volumes by 1.5% on average. Its competing phases and elements may have used any of our builds. Put on one zero, their energies agreed within 0.13 meV per atom in nine of ten, but about one magnetic run in fifty ended in another state."}, "notes": ["A learned potential took the relaxation's first steps, and DFT finished it. No distortion of lower symmetry was looked for, except any that an order of spins or orbitals brings, so the crystal may be unstable against one.", "The values with spin–orbit coupling rest on a further run, with no atom moved. All the others leave it out.", "The hull is built from a list of measured and predicted phases of these elements, in the same method. Most of those were relaxed by a learned potential and then loosely by DFT, which in a few left the potential's cell as it was.", "In our tests the cohesive energies of 22 transition metals missed by 0.4 eV per atom on average, and a compound carries its elements' errors in proportion.", "The states at the Fermi level are averaged over about 0.1 eV.", "The formation energy is relative to hcp Sc (ferromagnetic in r²SCAN, unlike the real metal; the moments lower that metal by about 40 meV per Sc atom), α-Ga and grey Sn.", "Our list of phases has no other structure of this formula, so none was compared.", "r²SCAN puts grey tin, the reference for Sn, about 0.1 eV per atom too far below white tin, the metal (against the real difference in Mehl et al., arXiv:2010.07168). So a metal's formation energy can be about 0.1 eV too high for each Sn atom, as our fit to measured intermetallics also finds, with a wide scatter. That changes its energy above the hull only where elemental Sn is a competing phase."], "structure": {"cell": {"a": 4.332, "c": 4.149}, "sites": [["Sc", "1a", 0, 0, 0], ["Ga", "2e", 0, 0.5, 0.5], ["Sn", "1c", 0.5, 0.5, 0]], "relaxed_in": "r²SCAN", "before_relaxation": {"source": "a calculated one from the Alexandria database", "space_group": "P4/mmm", "cell": {"a": 4.335, "c": 4.236}, "sites": [["Sc", "1a", 0, 0, 0], ["Ga", "2e", 0, 0.5, 0.5], ["Sn", "1c", 0.5, 0.5, 0]]}}, "values": {"formation_energy_eV_per_atom": -0.376, "energy_above_hull_meV_per_atom": 92, "cohesive_energy_eV_per_atom": 3.62, "band_gap_eV": 0.0, "states_at_fermi_level_per_eV_per_atom": 0.47, "unenhanced_sommerfeld_coefficient_mJ_per_K2_per_mol_of_atoms": 1.1, "density_g_per_cm3": 6.47, "volume_Å3_per_atom": 19.46, "magnetic_order": "none", "formation_energy_with_spin_orbit_eV_per_atom": -0.376, "band_gap_with_spin_orbit_eV": 0.0, "states_at_fermi_level_with_spin_orbit_per_eV_per_atom": 0.46, "dimensions_of_bonding": 3, "is_polar": false, "nearest_neighbours_Å": {"Ga–Sn": 3.0, "Sc–Ga": 3.0}, "neighbours": {"Sc": "8 Ga at 3.00 Å and 4 Sn at 3.06 Å [cuboctahedron]", "Ga": "4 Sc at 3.00 Å, 4 Sn at 3.00 Å and 4 Ga at 3.06 Å [cuboctahedron]", "Sn": "8 Ga at 3.00 Å and 4 Sc at 3.06 Å [cuboctahedron]"}, "lowest_mixture_of_other_formulas": [{"formula": "ScGa2", "space_group": "Imma", "share_of_atoms": 0.75, "formation_energy_eV_per_atom": -0.624, "structure_is_from": "the Materials Project"}, {"formula": "Sn", "share_of_atoms": 0.25}], "energy_above_that_mixture_meV_per_atom": 92}, "notes_on_the_results": {"notes": ["No lower state came from starting with parallel or opposed spins."]}, "run_times": {"relaxation_and_ground_state": ["The learned potential PET-MAD, first guess at the structure, which DFT may not use (4 atoms): 13 s on 4 vCPUs (AMD EPYC).", "r²SCAN single point, 8 runs: from 5 s (4 atoms, 384 k-points, light settings) to 11 s (8 atoms, 192 k-points, spin-polarised, light settings) on 4 vCPUs (AMD EPYC), summing to 62 s.", "r²SCAN relaxation (4 atoms, 432 k-points, 5 steps): 11 s on 4 vCPUs (AMD EPYC).", "r²SCAN relaxation (4 atoms, 2,662 k-points, 6 steps): 11 s on 16 vCPUs (AMD EPYC).", "r²SCAN single point with band energies (4 atoms, 588 k-points, bands at 258 k-points): 11 s on 4 vCPUs (AMD EPYC).", "r²SCAN single point with density of states (4 atoms, 2,000 k-points): 17 s on 4 vCPUs (AMD EPYC).", "r²SCAN+SOC single point with density of states (4 atoms, 2,000 k-points): 13 s on 16 vCPUs (AMD EPYC).", "Together these used 14 vCPU-minutes."]}}